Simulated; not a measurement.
{"property": "adsorption energy", "adsorbate": "ZrCl4", "adsorbate_name": "zirconium tetrachloride", "adsorbate_formula": "Cl4Zr", "surface": "bare bixbyite In₂O₃(111)", "series": ["Adsorption of compounds of Zr on bare bixbyite In₂O₃(111), changing the ligands", "Adsorption of the compounds MCl4 on bare bixbyite In₂O₃(111), changing the central atom M", "Adsorption of ZrCl4 on bare oxides, changing the oxide", "Adsorption of ZrCl4 on bixbyite In₂O₃(111), changing how the surface is ended"], "definition": "The energy of the slab with one adsorbate, less those of the relaxed clean slab and the free adsorbate, so that a negative one means binding. It has no zero-point, thermal or spin–orbit term.", "method": "Plane-wave PAW DFT, with a dipole correction and Gaussian smearing of 0.01 eV, extrapolated to none. r²SCAN+rVV10 relaxed the slabs at a cutoff of 570 eV with the Γ point. rev-vdW-DF2, RPBE-D3, HSE06-D3 and ωB97M-V are self-consistent single points on those structures, at 510 eV (570 for ωB97M-V). D3 is the dftd3 library's, with zero damping for RPBE and Becke–Johnson damping for HSE06. The free adsorbate is in a box, at Γ. The DFT code's cutoffs are the middle of a smooth edge, and its single points have its search for lower electronic states. The slab's runs have no spin, and that with the adsorbate was tested for a magnetic state.", "slab": "The slab was cut from the bulk crystal, with 3 trilayers, of which the lowest is held. Its back is bare and relaxed. Its cell has 72 O and 48 In, and one adsorbate on one side, which is 0.56 per nm².", "search": "The learned potential PET-MAD with D3 and another learned potential proposed poses from 208 starts and 48 further moves. DFT took a few steps in 13 trials, and went on to relax 5. The search was for the whole molecule, and didn't look for its reactions, whose products may lie much lower. Starts were put in contact, so a barrier may lie between the gas and a structure here.", "known_errors": "Against 25 measured energies of small molecules on bare MgO, TiO₂ and ZnO, r²SCAN+rVV10 passed our check. It missed them by 0.12 eV on average (20% of their mean), always binding too strongly, and changes between like cases by 0.08 eV (23%). The other methods' errors in the energies were 9% in rev-vdW-DF2, 17% in RPBE-D3, 24% in HSE06-D3 and 19% in ωB97M-V. None of those adsorbates had Cl or Zr, so this case counts as unchecked. In 76 adsorptions of molecules on silicon and, less often, its oxide and nitride, mostly weak ones, the mean differences from our values corrected to CCSD(T) were 8% (0.05 eV) for r²SCAN+rVV10, 10% for rev-vdW-DF2, 12% for ωB97M-V, 15% for RPBE-D3 and 17% for HSE06-D3. In 70 random cases, two searches that were at least as thorough as this one differed by over 0.05 eV in five (by up to 1.2 eV, or about 50%), and in a sixth only one of them found a minimum with the molecule whole. So a lower structure is missed in a few per cent or more. In 25 cases, 1.3 to 2 times the area moved the energy by 0.02 eV on average (1%), and 0.19 at most. In 27 cases on nine crystalline faces, a slab half as thick again moved it by 0.01 eV on average (1%) and 0.08 at most, but on rutile TiO₂(110) the thickness moved it by up to 0.3 eV (12%).", "doubts": ["Some of these results are doubtful; see the notes after them."], "adsorption_energy_eV": {"r²SCAN+rVV10": -2.85, "rev-vdW-DF2": -2.38, "RPBE-D3": -2.32, "HSE06-D3": -3.08, "ωB97M-V": -3.03}, "agreement": "The 5 functionals agree on the sign. They span 0.76 eV, or 27% of r²SCAN+rVV10's value.", "lower_product_from_another_start": {"about": "So in r²SCAN+rVV10 the whole adsorbate is at best metastable. The barrier to this wasn't calculated and may be high, and other products may lie lower.", "binding": "It is split into Cl3Zr (bonded to the surface's In and O) and Cl (bonded to the surface's In). Within the adsorbate 1 Zr–Cl bond opened.", "energy_from_the_same_zero_eV": {"r²SCAN+rVV10": -3.57, "rev-vdW-DF2": -2.91, "RPBE-D3": -2.62, "HSE06-D3": -3.77, "ωB97M-V": -3.76}}, "in_r²SCAN+rVV10": {"geometry": {"about": "A bond here is a distance within 0.4 Å of the sum of two covalent radii, or 0.3 Å with H.", "binding": "Its Zr is bonded to 1 O of the surface; 1 of its Cl is bonded to 1 In of the surface.", "bonds_to_the_surface": {"adsorbate Zr (which had bonds to 4 Cl) to surface O (which had bonds to 3 In)": {"ang": [1.97], "bond_index_ICOBI": [0.93]}, "adsorbate Cl (which had bonds to 1 Zr) to surface In (which had bonds to 5 O)": {"ang": [2.65], "bond_index_ICOBI": [0.39]}}, "height_of_its_lowest_Cl_over_the_outermost_O_ang": 0.88, "its_most_changed_bonds_free_and_adsorbed_ang": {"Zr–Cl": [[2.324, 2.922], [2.323, 2.364], [2.323, 2.354], [2.323, 2.342]]}, "largest_move_in_the_slab_but_for_H_ang": {"O": 0.21}, "shortest_distance_to_its_periodic_images_ang": 9.66}, "parts_of_the_energy_eV": {"straining_the_slab": 0.99, "straining_the_adsorbate": 2.57, "joining_the_two_in_those_shapes": -6.41}, "rVV10's_term_within_the_whole_eV": -0.48, "bader_charges_e": {"net_on_the_adsorbate's_atoms": -0.14, "at_its_closest_bonds_before_and_after": {"adsorbate Zr (which had bonds to 4 Cl)": [2.35, 2.42], "surface O (which had bonds to 3 In)": [-1.24, -1.29], "adsorbate Cl (which had bonds to 1 Zr)": [-0.59, -0.7], "surface In (which had bonds to 5 O)": [1.89, 1.93]}}, "dipole_of_the_free_adsorbate_debye": 0.01, "shift_of_the_vacuum_level_on_adsorption_eV": 0.67, "vibrations": {"about": "Harmonic and unscaled. The slab is fixed but for atoms bonded to the adsorbate (unless 6.5 or more times as heavy as their partner), so some modes are partly the slab's. The zero-point change is with all of it fixed. The adsorbed list has only modes with over 12% of their kinetic energy on the adsorbate, so it may lack the Zr–O stretching against the surface, in which mostly the slab's lighter atom moves. Modes against the surface are rough, and those under 100 cm⁻¹ aren't listed.", "free_per_cm": [425, 423, 422, 373, 105, 104, 104], "adsorbed_per_cm": [409, 390, 369, 343, 221, 209, 191, 170, 144, 133, 125, 109], "change_of_zero_point_energy_on_adsorption_eV": 0.02}, "other_relaxed_structures": [{"binding": "Its Zr is bonded to 1 O of the surface; 2 of its Cl are each bonded to 1 In of the surface. Within the slab 1 In–O bond opened.", "closest_bonds": ["adsorbate Zr (which had bonds to 4 Cl) to surface O (which had bonds to 3 In), 1.93 Å", "adsorbate Cl (which had bonds to 1 Zr) to surface In (which had bonds to 5 O), 2.65 Å"], "energy_from_the_same_zero_eV": -2.78}, {"binding": "Its Zr is bonded to 2 O of the surface; 3 of its Cl are each bonded to 1 In of the surface.", "closest_bonds": ["adsorbate Zr (which had bonds to 4 Cl) to surface O (which had bonds to 3 In), 2.04 Å", "adsorbate Zr (which had bonds to 4 Cl) to surface O (which had bonds to 4 In), 2.34 Å"], "energy_from_the_same_zero_eV": -2.67}], "structure": {"about": "In Å, from the slab's nearest atom, with z along the outward normal.", "cell_ang": [[14.324, 0.0, 0.0], [-7.162, 12.405, 0.0], [0.0, 0.0, 29.0]], "adsorbate": ["Zr -0.38 -0.21 1.92", "Cl -1.13 1.81 2.86", "Cl 1.82 -0.29 2.71", "Cl -1.15 -2.32 2.64", "Cl -3.05 -0.14 0.73"], "nearest_atoms_of_the_slab": ["O 0.00 0.00 0.00", "In -1.68 1.21 -1.10", "In -3.33 -2.19 -1.42", "O -1.81 -0.68 -2.07", "O -3.59 1.75 -1.88", "O -5.09 -1.11 -1.65", "O 3.42 -0.02 -0.24", "In -5.52 1.09 -1.28", "O -1.60 -3.14 -0.74", "In -0.06 -1.88 -1.42", "O -1.73 3.27 -0.56", "In 1.77 1.05 -1.06"]}}, "orbital_levels_from_the_vacuum_eV": {"about": "A thin slab's edges differ from a thick crystal's, and may be those of either face. An empty level within 1.2 eV of the vacuum is left out.", "r²SCAN+rVV10": {"clean_slab_over_the_whole_zone": {"highest_filled": -6.5, "lowest_empty": -5.09}, "free_adsorbate": {"highest_filled": -8.67, "lowest_empty": -3.37}, "with_the_adsorbate_on_the_mesh": {"highest_filled": -7.18, "lowest_empty": -5.72, "shares_of_those_on_the_adsorbate": [0.0, 0.01]}}, "HSE06": {"clean_slab_over_the_whole_zone": {"highest_filled": -7.18, "lowest_empty": -4.79}, "free_adsorbate": {"highest_filled": -9.3, "lowest_empty": -3.11}, "with_the_adsorbate_on_the_mesh": {"highest_filled": -7.9, "lowest_empty": -5.46, "shares_of_those_on_the_adsorbate": [0.0, 0.01]}}}, "notes_on_the_results": {"doubts": ["It counts as whole, but has 1 Zr–Cl bond stretched by over 18%, and so has gone part of the way to a reaction."]}, "runs_below": "They are those on the slab with its adsorbate, and any that ran out of memory. The references' had like inputs, and are left out with their warnings. The first steps were stopped after six on purpose, which the DFT code can call a failure.", "run_times": ["relaxations with a learned potential, and not DFT (125 atoms): 15 s on one shared H100.", "search for poses with the learned potential PET-MAD-S 1.6.0 and D3 (125 atoms): 1,246 s on 16 vCPUs (AMD EPYC).", "r²SCAN+rVV10 first steps from several poses in the DFT code, 4 runs (125 atoms): 302 to 559 s each on 8 vCPUs (AMD EPYC).", "r²SCAN+rVV10 relaxation, 4 runs (125 atoms): 116 to 245 s each on 8 vCPUs (AMD EPYC).", "r²SCAN+rVV10 forces at displaced structures, for vibrations, in the DFT code (125 atoms): 2,427 s on 8 vCPUs (AMD EPYC).", "r²SCAN+rVV10 single point, 4 runs (125 atoms): 178 to 250 s each on 16 vCPUs (AMD EPYC).", "rev-vdW-DF2 and RPBE single points, 2 runs (125 atoms): 86 to 96 s each on 8 vCPUs (AMD EPYC).", "HSE06 single point, 2 runs (125 atoms): 18 to 22 s each on one H200.", "ωB97M-V single point, 2 runs (125 atoms): 26 to 27 s each on one H200."]}